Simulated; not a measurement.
{"formula": "IrBr3Cl", "space_group": "Cc", "property": "Mössbauer parameters", "of": {"nucleus": "193Ir"}, "method": {"name": "r²SCAN+rVV10", "program": "dft", "known_error": "These runs use the DFT code's usual PAW data, as the ground state did."}, "notes": ["The hyperfine field rests on the calculated magnetic order, leaves out its orbital and dipolar parts, which can be as large, and isn't given as a value. It has hardly been tested at this nucleus, and may be several times off.", "Spin–orbit coupling is left out, which can move the gradients at and beside Ir. In our tests it moved some heavy elements' by next to nothing, and Bi's in Bi₂Se₃ by over half.", "The gradients are those of the magnetic state, whose order, uneven filling of the orbitals or slight distortion can give a site a gradient or an asymmetry that the structure's symmetry forbids.", "The gradient at Ir depends on how its open d shell is filled, which spin–orbit coupling, left out here, can change. In our tests on four salts of Fe with nearly degenerate d orbitals, the splittings were mostly 1.6 to 3 times too large.", "The remaining notes are on the crystal's structure and ground state.", "Without a U, r²SCAN+rVV10 can turn an insulating oxide or halide with moments into a metal.", "The magnetic orders were compared without spin–orbit coupling, which is strong on Ir, and can change which is lowest.", "r²SCAN+rVV10 can give a metal moments that are too large, or that the real one lacks, and can choose the wrong order."], "caution": "The crystal's structure or ground state is in some doubt; see the notes after the results.", "structure": {"cell": {"a": 7.163, "b": 14.078, "c": 6.296, "beta": 124.94}, "sites": [["Ir", "4a", 0, 0.0673, 0], ["Br", "4a", 0.229, 0.0639, 0.4821], ["Br", "4a", 0.2501, 0.1838, 0.0088], ["Br", "4a", 0.2663, 0.4382, 0.0172], ["Cl", "4a", 0.2625, 0.3217, 0.4878]], "relaxed_in": "r²SCAN+rVV10", "starting_structure": "a calculated one from the Alexandria database"}, "values": {"sites": {"Ir": {"isomer_shift_mm_per_s": -1.08, "quadrupole_splitting_mm_per_s": -2.17, "Vzz_1e21_V_per_m2": -13.9, "asymmetry": 0.26, "Vzz_axis": "towards a neighbouring Br", "contact_hyperfine_field_T": null}}}, "ground_state": {"method": "r²SCAN+rVV10", "program": "dft", "energy_above_hull_meV_per_atom": 50, "magnetic_order": "antiferromagnetic", "kind_of_order_is_decided_in_this_method": false}, "notes_on_the_results": {"notes": ["The parameters are for atoms at rest. Velocities are for the γ ray of 73 keV. The splitting has the sign of eQVzz, for the ground level's tabulated quadrupole moment Q of +751 mb (Stone, IAEA, INDC(NDS)-0833, 2021).", "At Ir the calculation gives a contact hyperfine field of size 15.6 to 16.2 T.", "By Löwdin's projections in the DFT code, Ir's d orbitals hold 7.60 electrons, and dxy + dx²−y² − (dxz + dyz)/2 − dz² is −0.28, with z along the axis of Vzz. These counts move charge from anions to cations, so they compare only between sites with like neighbours, and to about 0.03 electron. A positive imbalance makes Vzz more positive, but uneven p orbitals, which aren't counted, often outweigh it.", "The isomer shift is against Ir metal, from the density at the nucleus by a straight line that is fitted to the measured shifts of 7 sites. So few sites make the known error itself unsure, and five of them are complex ions, which we calculated in salts of our own choice.", "The remaining notes are on the crystal's structure and ground state.", "The magnetic order is undecided, since the lowest states are too close to rank with confidence."]}, "run_times": {"this_property": ["r²SCAN+rVV10 single point with electric field gradients (20 atoms, 400 k-points, spin-polarised): 8.1 min on 16 vCPUs (Intel Xeon).", "r²SCAN+rVV10 single point with electric field gradients on a coarser k-mesh as a check (20 atoms, 192 k-points, spin-polarised): 4.5 min on 16 vCPUs (Intel Xeon).", "r²SCAN+rVV10 single point (20 atoms, 192 k-points, spin-polarised): 9.4 min on 16 vCPUs (Intel Xeon).", "Together these used 5.9 vCPU-hours."]}}